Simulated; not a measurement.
{"property": "core-level binding energies and their shifts (XPS)", "surface": "aminated monoclinic HfO₂(001), with 3.8 bridging NH₂ and 3.8 bridging OH per nm²", "species": "What this step leaves on the surface.", "step": "First ligand exchange, on aminated monoclinic HfO₂(001), with 3.8 bridging NH₂ and 3.8 bridging OH per nm²: Hf(NMe₂)₄ binds at N–H and loses NMe₂ as HNMe₂", "equation": "N–H* + Hf(NMe₂)₄ → N–Hf(NMe₂)₃* + HNMe₂", "notation": "A star marks what is bound to the surface. NMe₂ is dimethylamido.", "molecules": ["Hf(NMe₂)₄, tetrakis(dimethylamido)hafnium (TDMAH)", "HNMe₂, dimethylamine"], "structure_from": "r²SCAN+rVV10 in our DFT code relaxed it, after a search with a learned potential. In that functional the step's energy is -1.32 eV, where a negative one is downhill. That doesn't show that the step occurs, and the product may have lower forms.", "series": ["Core levels after a step on several surfaces: Hf(NMe₂)₄ binds at X–H and loses NMe₂ as HNMe₂, changing the surface", "Core levels after a step on aminated monoclinic HfO₂(001), with 3.8 bridging NH₂ and 3.8 bridging OH per nm²: M(NMe₂)₄ binds at N–H and loses NMe₂ as HNMe₂, changing the central atom M", "Core levels after a step on aminated monoclinic HfO₂(001), with 3.8 bridging NH₂ and 3.8 bridging OH per nm²: HfL₄ binds at N–H and loses L as HL, changing the ligand L"], "slab": "The slab was cut from the bulk crystal, with 4 trilayers, of which the lowest is held. NH₃ was split on it, at places that were sought with the learned potential PET-MAD and ranked in r²SCAN+rVV10. Its back has the same ending, which is held too. Here its cell has 11 N, 64 O, 33 Hf, 41 H and 6 C in all, on 1.06 nm², which makes 0.95 of the added species per nm². The clean face is metastable, as a rearranged form of a slab of 128 atoms lies about 0.5 eV lower in r²SCAN+rVV10.", "definition": "A binding energy is the energy that takes one electron out of that atom's core shell, with the other electrons relaxed and the nuclei held, as in the main line of an X-ray photoelectron spectrum (XPS). It counts from the clean face's vacuum level, with the substrate's own lines held where they are on the clean face, as spectra are aligned in practice. A measured spectrum counts from the sample's Fermi level, and so lies several eV lower, so it's the distances between the lines here, the substrate's included, that compare with one. A shift is this line less the other, so that a positive one is a higher binding energy. Its initial-state part is the change in the depth of the shell's Kohn–Sham level without a hole, and its final-state part is the rest, which is negative where the hole is better screened. Satellites, multiplets and vibrations are left out.", "method": "Plane-wave PAW DFT in VASP 6.6.1, in r²SCAN, HSE06 and PBEsol, all on that one structure, with a cutoff of 450 eV, real-space projectors, Gaussian smearing of 0.05 eV, the Γ point, and the Coulomb kernel cut off across the vacuum. The PAW files are N_GW, O, Hf_sv_GW, H and C. Each energy is the difference of two self-consistent total energies, with and without the hole (ΔSCF). The hole is spherical and has no spin, and the rest of the core is frozen. The runs have no spin. The electron leaves the slab. Our own classical correction turns the thin slab, with a hole in every cell, into a thick solid with one hole. It treats the hole as a charge in a layered dielectric (after Komsa and Pasquarello, Phys. Rev. Lett. 110, 095505, 2013), whose permittivity is the slab's own answer to a field in r²SCAN. With a hole the bands' fillings are held, with few or no empty bands, so VASP's warnings of too few bands and of their order are expected. The energy is minimised until a step gains under 3 meV, or for at most 16 steps (twice, if those still gain over 30), in PBEsol from the ground state's orbitals, and then in each other functional from the last one's. That aims at the state which grows out of the ground state, though where the hole pulls an empty level down, electrons can drift into it. Charges are Bader's, from critic2, and count the hole's own. They're only a rough guide to a shift, since a hole makes its atom's basin swell, and the border between two atoms of one element moves easily. So a species' gain of Bader electrons overstates what the hole draws from the slab, most of all where its atom is bonded to the surface. A bond here is a distance within about 0.4 Å of the sum of two covalent radii.", "scale": "The calculation gives only differences, so each functional is made to match one measured line of each element, which no shift depends on: Hf 4f7/2 at 14.2 eV from the Fermi level in hafnium (as given by the X-Ray Data Booklet), with HSE06 made to match r²SCAN on HfCl4 gas instead; N 1s at 405.52 eV in NH3 gas (as given by Jana and Herbert, 2023); C 1s at 290.84 eV in CH4 gas (as given by Wang and Chong, 2025); O 1s at 539.9 eV in H2O gas (as given by Ozaki et al., 2016). ", "known_errors": "Our lab check was on OH, water and small molecules on oxides, half of them on TiO₂. r²SCAN missed 14 measured shifts between two lines of one element in one sample by 0.30 eV on average, or 11% of their mean size (HSE06 by 0.31 eV and PBEsol by 0.29 eV), and by 1.1 at most, and had the right sign in 14 of the 14 of 0.2 eV or more. It missed 4 distances between lines of unlike elements by 0.34 eV on average, or 0.16% (HSE06 by 0.26 eV and PBEsol by 0.53 eV), and by 0.5 at most. That met our own marks. It had no case like this one, with such a species on this sort of substrate, so these values' errors may be larger. A transition metal's own line in a compound is less sure: r²SCAN missed 6 measured shifts of Ti, Cr, Fe and Co between gases by 0.45 eV on average, or 18% (HSE06 by 0.30 eV). The scale of Hf is set in a metallic crystal, and carries over to other materials less well. On such scales r²SCAN's binding energies of gases were off from measurements by -0.1 to +0.1 eV for Sn, -1.2 to -0.3 eV for Ti, -1.1 to -0.3 eV for Cr, +0.3 to +0.4 eV for Fe and +0.2 to +0.9 eV for Co (at most 0.3%), and no other element was tested. A distance between such a line and another element's has that error too, and shifts between like compounds should be surer. On the molecules by which we chose the PAW files, r²SCAN's shifts differed on average from those of all-electron PySCF, whose whole core relaxes, by 0.04 eV for Hf (2%; 3 molecules; 0.25 eV in the final-state part alone), 0.04 eV for N (1%; 8 molecules; 0.02 eV in the final-state part alone), 0.05 eV for C (1%; 10 molecules; 0.03 eV in the final-state part alone) and 0.03 eV for O (2%; 8 molecules; 0.05 eV in the final-state part alone). In tests on a few insulators and semiconductors, a line moved by 0.03 eV on average and 0.16 at most with the holes twice as far apart, at the same coverage (21 holes, in PBEsol); by 0.03 eV on average and 0.10 at most with a thicker slab (9 holes, in PBEsol); by 0.01 eV on average and 0.08 at most with a finer k-mesh (15 holes, in PBEsol); by 0.03 eV on average and 0.13 at most with a cutoff of 600 eV and exact projectors (9 holes, in r²SCAN). Between our thin slabs of one compound, the distance of the substrate's own lines from each other varies by up to about 0.4 eV (0.7 in SrTiO₃). No shift of a surface species from a free molecule was checked against measurements, and such a one also has the error of the face's vacuum level. The lines are for this coverage, and include the field of the species in the other cells. In three PBEsol tests outside metals, a quarter of the coverage moved a line by 0.14 to 0.37 eV, or 14 to 27% of the species' change to the vacuum level. A line also depends on its structure: bonds 0.02 Å shorter moved one molecule's Hf 4f by 0.22 eV.", "substrate": {"about": "Its own lines are of a hole on one atom near the clean slab's middle, which is only 5 Å under its outermost atoms, moved by their initial-state shifts to the mean of that element's atoms there.", "binding_energy_eV": {"Hf 4f7/2": {"r²SCAN": 20.8, "HSE06": 20.77, "PBEsol": 20.41}, "O 1s": {"r²SCAN": 534.71, "HSE06": 534.7, "PBEsol": 534.81}}, "standard_deviation_of_those_atoms'_levels_in_r²SCAN_eV": {"Hf": 0.02, "O": 0.16}, "electronic_permittivity_in_the_slab's_middle_in_r²SCAN": 4.3, "change_of_the_vacuum_level_from_the_clean_face's_in_r²SCAN_eV": -0.01}, "lines": [{"line": "Hf 4f7/2", "atom": "Hf1", "which_is": "Hf in C6H18HfN3, bonded to 3 N, and to N and 2 O of the surface", "atoms_like_it_with_itself": 1, "bond_lengths_ang": {"N": [2.05, 2.07, 2.27], "surface N": [2.1], "surface O": [2.23, 2.5]}, "height_over_the_clean_face's_outermost_heavy_atom_ang": 1.2, "binding_energy_eV": {"r²SCAN": 19.86, "HSE06": 19.85, "PBEsol": 19.52}, "shifts": [{"from": "the substrate's own line", "eV": {"r²SCAN": -0.94, "HSE06": -0.92, "PBEsol": -0.89}, "initial-state_part_in_r²SCAN_eV": -0.89, "final-state_part_in_r²SCAN_eV": -0.05}, {"from": "free Hf(NMe2)4's Hf bonded to 4 N", "eV": {"r²SCAN": -0.33, "HSE06": -0.34, "PBEsol": -0.4}, "initial-state_part_in_r²SCAN_eV": 0.63, "final-state_part_in_r²SCAN_eV": -0.96}], "in_r²SCAN": {"bader_charge_without_and_with_the_hole_e": [2.43, 2.45], "species'_gain_of_bader_electrons_with_the_hole": 0.35, "correction_for_the_hole's_images_already_included_eV": 3.53}}, {"line": "N 1s", "atom": "N2", "which_is": "N in C6H18HfN3, bonded to 2 C and Hf, and to Hf of the surface", "atoms_like_it_with_itself": 1, "bond_lengths_ang": {"C": [1.47, 1.48], "Hf": [2.27], "surface Hf": [2.5]}, "height_over_the_clean_face's_outermost_heavy_atom_ang": 1.1, "binding_energy_eV": {"r²SCAN": 402.22, "HSE06": 402.3, "PBEsol": 402.36}, "shifts": [{"from": "free Hf(NMe2)4's N bonded to 2 C and Hf", "eV": {"r²SCAN": -0.74, "HSE06": -0.7, "PBEsol": -0.77}, "initial-state_part_in_r²SCAN_eV": 0.34, "final-state_part_in_r²SCAN_eV": -1.08}], "in_r²SCAN": {"bader_charge_without_and_with_the_hole_e": [-1.25, -1.19], "species'_gain_of_bader_electrons_with_the_hole": 0.21, "correction_for_the_hole's_images_already_included_eV": 3.47}}, {"line": "C 1s", "atom": "C3", "which_is": "C in C6H18HfN3, bonded to 3 H and N", "atoms_like_it_with_itself": 6, "bond_lengths_ang": {"H": [1.09, 1.1, 1.11], "N": [1.44]}, "height_over_the_clean_face's_outermost_heavy_atom_ang": 1.9, "binding_energy_eV": {"r²SCAN": 289.75, "HSE06": 289.78, "PBEsol": 289.69}, "shifts": [{"from": "free Hf(NMe2)4's C bonded to 3 H and N (the mean of 8 such atoms, at 290.92 eV in r²SCAN, which lie from 290.85 to 290.98)", "eV": {"r²SCAN": -1.16, "HSE06": -1.15, "PBEsol": -1.2}, "initial-state_part_in_r²SCAN_eV": -0.01, "final-state_part_in_r²SCAN_eV": -1.15}], "in_r²SCAN": {"bader_charge_without_and_with_the_hole_e": [0.33, -0.75], "species'_gain_of_bader_electrons_with_the_hole": 0.12, "range_of_the_like_atoms'_initial-state_shifts_from_this_one_eV": [-0.16, 0.25], "correction_for_the_hole's_images_already_included_eV": 3.57}}, {"line": "N 1s", "atom": "N4", "which_is": "N in C6H18HfN3, bonded to 2 C and Hf", "atoms_like_it_with_itself": 2, "bond_lengths_ang": {"C": [1.44, 1.45], "Hf": [2.07]}, "height_over_the_clean_face's_outermost_heavy_atom_ang": 2.4, "binding_energy_eV": {"r²SCAN": 401.83, "HSE06": 401.88, "PBEsol": 401.99}, "shifts": [{"from": "free Hf(NMe2)4's N bonded to 2 C and Hf", "eV": {"r²SCAN": -1.12, "HSE06": -1.12, "PBEsol": -1.13}, "initial-state_part_in_r²SCAN_eV": -0.19, "final-state_part_in_r²SCAN_eV": -0.93}], "in_r²SCAN": {"bader_charge_without_and_with_the_hole_e": [-1.27, -1.2], "species'_gain_of_bader_electrons_with_the_hole": 0.17, "range_of_the_like_atoms'_initial-state_shifts_from_this_one_eV": [0.0, 0.3], "correction_for_the_hole's_images_already_included_eV": 3.64}}, {"line": "O 1s", "atom": "O5", "which_is": "surface O bonded to H and 2 Hf, and to Hf of the species", "atoms_like_it_with_itself": 1, "bond_lengths_ang": {"H": [0.98], "Hf": [2.19, 2.2], "species Hf": [2.5]}, "hydrogen_bonds": ["donated to O, 1.79 Å from the H"], "height_over_the_clean_face's_outermost_heavy_atom_ang": -0.9, "binding_energy_eV": {"r²SCAN": 536.01, "HSE06": 536.01, "PBEsol": 535.95}, "shifts": [{"from": "the substrate's own line", "eV": {"r²SCAN": 1.3, "HSE06": 1.31, "PBEsol": 1.14}, "initial-state_part_in_r²SCAN_eV": 0.63, "final-state_part_in_r²SCAN_eV": 0.67}], "in_r²SCAN": {"bader_charge_without_and_with_the_hole_e": [-1.38, -0.88], "correction_for_the_hole's_images_already_included_eV": 3.26}}, {"line": "N 1s", "atom": "N6", "which_is": "surface N bonded to H and 2 Hf, and to Hf of the species", "atoms_like_it_with_itself": 1, "bond_lengths_ang": {"H": [1.02], "Hf": [2.17, 2.23], "species Hf": [2.1]}, "height_over_the_clean_face's_outermost_heavy_atom_ang": -0.1, "binding_energy_eV": {"r²SCAN": 400.7, "HSE06": 400.78, "PBEsol": 400.86}, "in_r²SCAN": {"bader_charge_without_and_with_the_hole_e": [-1.55, -1.34], "correction_for_the_hole's_images_already_included_eV": 3.32}}, {"line": "Hf 4f7/2", "atom": "Hf7", "which_is": "surface Hf bonded to 5 O and N, and to N of the species", "atoms_like_it_with_itself": 1, "bond_lengths_ang": {"O": [1.98, 2.09, 2.18, 2.2, 2.29], "N": [2.2], "species N": [2.5]}, "height_over_the_clean_face's_outermost_heavy_atom_ang": -1.1, "binding_energy_eV": {"r²SCAN": 20.57, "HSE06": 20.55, "PBEsol": 20.18}, "shifts": [{"from": "the substrate's own line", "eV": {"r²SCAN": -0.23, "HSE06": -0.22, "PBEsol": -0.24}, "initial-state_part_in_r²SCAN_eV": -0.26, "final-state_part_in_r²SCAN_eV": 0.03}], "in_r²SCAN": {"bader_charge_without_and_with_the_hole_e": [2.6, 2.7], "correction_for_the_hole's_images_already_included_eV": 3.24}}, {"line": "O 1s", "atom": "O8", "which_is": "surface O bonded to 2 Hf, and to Hf of the species", "atoms_like_it_with_itself": 1, "bond_lengths_ang": {"Hf": [2.06, 2.09], "species Hf": [2.23]}, "hydrogen_bonds": ["accepted from O, 1.79 Å from the H"], "height_over_the_clean_face's_outermost_heavy_atom_ang": -0.4, "binding_energy_eV": {"r²SCAN": 534.57, "HSE06": 534.57, "PBEsol": 534.69}, "shifts": [{"from": "the substrate's own line", "eV": {"r²SCAN": -0.14, "HSE06": -0.13, "PBEsol": -0.12}, "initial-state_part_in_r²SCAN_eV": -0.14, "final-state_part_in_r²SCAN_eV": 0.0}], "in_r²SCAN": {"bader_charge_without_and_with_the_hole_e": [-1.31, -0.8], "correction_for_the_hole's_images_already_included_eV": 3.28}}], "agreement_of_the_functionals": {"shifts_whose_sign_they_agree_on": 8, "shifts_whose_sign_they_disagree_on": 0, "their_mean_span": "0.06 eV, or 8% of the shifts' mean size"}, "clean_face's_top_atoms'_binding_energies_in_r²SCAN_eV": ["N bonded to 2 H and 2 Hf, 0.0 Å deep: 402.16", "Hf bonded to 5 O and N, 1.3 Å deep: 20.60", "O bonded to H and 2 Hf, 0.9 Å deep: 535.74", "Hf bonded to 6 O and N, 1.6 Å deep: 20.81", "O bonded to 2 Hf, 0.4 Å deep: 534.07", "O bonded to 3 Hf, 1.8 Å deep: 534.58", "O bonded to 4 Hf, 2.9 Å deep: 535.05"], "structure": {"about": "In Å, with z along the outward normal. The atoms with lines are numbered, and the rest of the species and the slab's nearest atoms follow.", "cell_ang": [[10.179, 0.0, 0.0], [0.0, 10.368, 0.0], [0.0, 0.0, 26.0]], "atoms": ["Hf1 0.00 0.00 0.00", "N2 -2.00 1.06 -0.08", "C3 -1.31 -2.79 0.69", "N4 -0.67 -1.58 1.15", "O5 -1.13 -0.54 -2.17", "N6 1.24 -1.11 -1.29", "Hf7 -3.03 0.56 -2.31", "O8 0.59 1.42 -1.62", "C -0.68 -1.55 2.60", "H -0.19 -0.65 2.97", "H -1.70 -1.58 3.00", "H -0.15 -2.42 3.02", "H -1.33 -2.84 -0.40", "H -2.35 -2.88 1.05", "H -0.77 -3.70 1.03", "C 2.34 -0.22 1.81", "N 1.40 0.76 1.30", "C 1.84 2.09 1.61", "H 2.02 -1.24 1.59", "H 2.45 -0.14 2.90", "H 3.34 -0.08 1.37", "H 1.15 2.84 1.22", "H 1.93 2.24 2.70", "H 2.84 2.30 1.18", "C -2.86 0.59 1.03", "C -1.60 2.41 0.35", "H -3.01 -0.48 1.00", "H -2.40 0.82 2.00", "H -3.84 1.10 1.00", "H -1.14 3.00 -0.44", "H -2.45 2.99 0.74", "H -0.89 2.37 1.20", "H -0.59 0.27 -2.33", "H 1.87 -1.77 -0.85", "H -3.10 3.36 -1.02", "O -4.62 1.49 -1.60", "H -4.42 -0.90 -0.40", "Hf 2.11 0.41 -2.57", "O -1.77 2.07 -3.01", "Hf 0.03 3.03 -2.83", "H -3.20 -1.85 -0.86", "O -3.53 -0.94 -3.81", "Hf 0.09 -2.22 -2.85", "N -3.85 -1.15 -1.19", "O -4.04 1.57 -4.10", "H 0.87 4.38 -0.45", "O -1.11 4.72 -2.12", "H 2.03 3.36 -0.95", "H -4.26 4.33 -0.44", "O 0.71 -3.74 -1.66", "O 1.03 1.53 -4.15", "N -3.77 4.06 -1.28", "O 1.57 -0.98 -3.94", "H -0.48 5.43 -1.82", "H 4.54 0.27 -1.81", "O -1.75 -3.12 -3.04"]}, "run_times": ["the ground state of a slab in VASP, in PBEsol and then r²SCAN and then HSE06, with its answer to a field (155 atoms): 3,756 s on 16 vCPUs (AMD EPYC).", "a core hole of a slab in VASP, in PBEsol and then r²SCAN and then HSE06, 8 runs (155 atoms): 1,355 to 1,874 s each on 16 vCPUs (AMD EPYC, Intel Xeon)."]}